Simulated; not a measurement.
{"fragment": "SiBr", "formula": "SiBr", "face": "Mo(321)", "about": "Part of a network of reactions for the thermal atomic layer deposition of Mo on itself. The slab was cut from the crystal at rev-vdW-DF2's lattice (a = 3.149 Å), and is 8.2 Å thick, with its lowest 45% of atoms held. It has narrow (110) terraces, between close-packed steps. In rev-vdW-DF2's tests of this slab with Cl, CO and an adatom, a finer k-mesh than the energies' moved an energy of adsorption by up to 0.02 eV (0.9%), a wider cell (where the site was the same) by 0.010 eV (0.5%), and more held layers by 0.007 eV (0.4%), where the percentages are of those energies' mean size.", "method": "Plane-wave PAW DFT. rev-vdW-DF2 made the structures and vibrations, from starts that learned potentials proposed, and r²SCAN+rVV10, optB88-vdW and RPBE are single points on those structures. optB88-vdW is close kin to rev-vdW-DF2, so their agreement shows little, and RPBE has no dispersion, so it binds large fragments too weakly. A star marks what is adsorbed. Each fragment is alone in its cell on a clean face, where a film that grows is crowded and rough. Energies are electronic, with no zero-point energy unless they say so. The slab is Mo66, with its lowest 30 atoms held, in a cell of 1.11 nm² by 25 Å, with a dipole correction. Its k-mesh is 2×2 shifted for structures and 3×3 for energies, which are extrapolated from a Gaussian smearing of 0.2 eV. Each energy had a search for lower electronic states. rev-vdW-DF2's also tested for a magnet, and the other methods have spin only where it found one. Free molecules and solids were relaxed in rev-vdW-DF2 too, in cells and meshes of their own, and each method has one cutoff for them and the slab. Atoms count as bonded within 1.22 times the sum of their covalent radii plus 0.1 Å, and hollows of different stacking aren't told apart. Wavenumbers are with the slab held still, so by the reduced mass the stretch of a bond to one of its atoms is too low, by up to about half where that atom is much the lighter.", "search": "The learned potential PET-MAD relaxed 40 starts, which were made by docking it at random sites. It then tried 16 changes to the lowest. Another learned potential relaxed 48 more starts. DFT relaxed 2 of the proposed structures.", "known_errors": ["Against 9 binding energies of H, O and small molecules on Ru, Rh and Ir, derived from measurements, the mean absolute error was 0.33 eV (29% of the mean size) in rev-vdW-DF2, 0.49 (43%) in r²SCAN+rVV10, 0.33 (29%) in optB88-vdW and 0.29 (25%) in RPBE. In rev-vdW-DF2, all of them were too strong. RPBE's error is mostly that of NH₃ and two alkanes, which it binds too weakly or not at all. In rev-vdW-DF2, 7 differences between them of over 0.2 eV (0.61 on average) were 25% off, and 100% had the right sign. So rev-vdW-DF2 missed our pass mark (0.2 eV and 25%, with differences under 50% off and 85% right in sign). Trends between faces are barely tested. No measured case had a halogen, a precursor or a large ligand, or was on Mo or a compound.", "A random 75 early fragments were searched again, about three times as hard and from another seed. In rev-vdW-DF2 that found a state over 0.1 eV lower (3% of a mean formation energy) in 6 of them, by at most 0.8 eV. The larger ones among them had had about 50 to 65 starts on PET-MAD, where later ones have 112."], "first_starts_that_became_something_else_on_PET-MAD": {"Br* + Si*": 34}, "formation_energy_eV": {"reaction": "SiH4(g) + HBr(g) → SiBr* + 2.5 H2(g)", "rev-vdW-DF2": -2.18, "r²SCAN+rVV10": -2.31, "optB88-vdW": -2.12, "RPBE": -1.78, "range": "0.53 eV, 25% of their mean size (0.19 eV without RPBE)", "signs": "agree"}, "in_rev-vdW-DF2": {"bonded": "Si to 4 Mo", "bonds_to_the_slab_Å": {"Si1–Mo(s)": [2.46, 2.48, 2.75, 2.85]}, "own_bonds_Å": {"Si1–Br2": 2.26}, "bader_charge_e": -0.41, "bader_charges_e": {"Si1": 0.24, "Br2": -0.65}, "work_function_eV": {"clean": 4.45, "with_it": 4.87}, "d_band_centre_of_the_bonded_atoms_when_clean_eV": -0.18, "largest_move_of_a_slab_atom_Å": 0.11, "wavenumbers_cm-1": "27 30 131 136 219 474", "structure_Å": "Si1 0.00 0.00 1.40; Br2 -0.66 -0.51 3.50; Mo(s) -1.22 0.19 -0.75; Mo(s) 0.80 -1.66 -0.63; Mo(s) -0.19 2.51 0.07; Mo(s) 1.89 0.70 0.00"}, "run_times": ["a search for a fragment's poses with the learned potential PET-MAD (68 atoms): 122 s on 16 vCPUs (AMD EPYC).", "relaxations with a learned potential, and not DFT (68 atoms): 3 s on one shared H100.", "rev-vdW-DF2 relaxation of a slab, 3 runs (66 to 68 atoms): 29 to 74 s each on 16 vCPUs (AMD EPYC).", "rev-vdW-DF2 single point on a slab, with a search for lower electronic states, 3 runs (66 to 68 atoms): 16 to 416 s each on 16 vCPUs (AMD EPYC, Intel Xeon).", "r²SCAN+rVV10 single point on a slab, with a search for lower electronic states, 2 runs (66 to 68 atoms): 117 to 142 s each on 16 vCPUs (AMD EPYC).", "optB88-vdW single point on a slab, with a search for lower electronic states, 2 runs (66 to 68 atoms): 36 to 47 s each on 16 vCPUs (AMD EPYC).", "RPBE single point on a slab, with a search for lower electronic states, 2 runs (66 to 68 atoms): 34 to 57 s each on 16 vCPUs (AMD EPYC, Intel Xeon).", "rev-vdW-DF2 force constants of an adsorbate by finite differences in the DFT code (68 atoms): 153 s on 16 vCPUs (AMD EPYC)."]}